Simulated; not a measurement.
{"material": "amorphous Si₂N₂O", "defect": "H in place of N", "method": "These results are calculated by density functional theory, in the hybrid HSE06 unless a key names another functional. The film is modelled by 6 periodic cells, with no surface, which were chosen from 32 for a low energy, a wide gap and few dangling bonds. First the learned potential PET-MAD-S 1.6 quenched 1 from the melt at about 60 K/ps, with springs to keep hot anions from pairing; learned NEP potentials quenched 5 from the melt at about 4 K/ps and a chosen density, with springs against gas molecules, and the learned PET-MAD-S 1.6 annealed those. r²SCAN then aged each by keeping whichever of over 100 local disturbances lowered it, and r²SCAN+rVV10 relaxed it to zero stress. Plain r²SCAN then relaxed its atoms once more. Each site is a random N atom of a cell. The film only relaxes about the defect, and isn't melted or annealed with it, so an impurity that was there during growth may be bonded otherwise. Our plane-wave PAW DFT code relaxed each charge at fixed volume and spin, first in r²SCAN (500 eV) from distorted starts and from the neighbouring charges' structures, and then in HSE06 (450 eV) from the best of those, at the k-point (¼, ¼, ¼), with Γ too for the band edges. Spin–orbit coupling and zero-point motion are left out. Charged cells have Kumagai and Oba's correction, and vertical levels that of Gake et al., both in our own code, with the film's dielectric constants from perturbation theory in r²SCAN, at Γ in one to three of its cells.", "known_error": "In our tests, mostly on vacancies, H and main-group guests in oxides and nitrides, a site's thermodynamic level in HSE06 moved by 0.05 eV in VASP at the same structures (root mean square), by 0.2 in a cell four times as large, and by 0.2 with 60% more starts, which moved a mean of six sites by 0.1. Most hardly moved, and a few by 1 eV or more. Those starts moved HSE06's vertical levels by 0.4 eV, and formation energies in both HSE06 and r²SCAN by 0.2, apart from two sites in Si₃N₄. Where we compared them, HSE06's gaps of such cells lay from about 1.5 eV under measured ones (SiO₂ and AlN) to about 1 over (Nb₂O₅), so whether a level near an edge is in a real film's gap isn't settled.", "check_against_measurements": "We found no measured level of an identified defect in an amorphous nitride. In HSE06, eleven vertical levels in amorphous oxides were 0.9 eV from measured absorption, photoemission and detrapping energies (root mean square), which misses our bar of 0.6, though an absorption also has the attraction that these leave out. The error in a change was 1.2 eV, against 2.1 for predicting none. HSE06's thermodynamic levels in two silicate glasses failed against redox potentials in melts: under 80% of pairs were in order, and changes were worse than predicting none. A melt compensates each charge and these cells don't, and the errors follow the defect's charge, by about 1 eV for each unit.", "warnings": ["Some of these results are doubtful; see the notes after them."], "definitions": "A level is the Fermi level at which two relaxed charges are equal in energy, whatever barrier lies between them. A vertical level keeps the atoms of its first charge, and has no attraction between electron and hole. Each method's edges are its own highest filled and lowest empty levels of the same cell with nothing added. They can be tail states, and they and the film's own traps can lie on the miscoordinated atoms that a fast quench leaves. U is the level at which a charge gains an electron less that at which it loses one. It is given only at sites where every carrier is on or beside the defect, so its mean needn't be the difference of the mean levels. A carrier counts as spread if under about half of it lies in a sphere of 15 atoms' volume. So small a cell can't hold a shallow, hydrogen-like state. A state with no unpaired electron is spin-restricted. Each method has its own state of each charge, which is the lowest that it found, except that one with a spread carrier has to be 0.7 eV lower to count, and one with a carrier trapped elsewhere 0.5 eV. Charges that weren't tried can be lower, as the film itself can trap further carriers. A bond is any contact within 0.45 Å of the covalent radii's sum that no third atom bridges at over 80°. Formation energies have the Fermi level at the method's own valence edge, and exchange atoms with H₂ molecules and N₂ molecules. They leave out what the glass itself gained, where undoing the defect shows a gain. An atom's spin or share is that in its Voronoi cell.", "charges_tried": ["+2", "+1", "0", "−1"], "site": "2 of 6", "place_angstrom": [1.25, 10.53, 1.09], "bonds_of_the_N_that_was_there_in_r2scan": "Si at 1.76, Si at 1.76, Si at 1.78 Å", "the_host_cells_atoms_by_number_of_bonds_in_r2scan": {"N": {"3": 44}, "O": {"2": 21, "3": 1}, "Si": {"4": 43, "5": 1}}, "structure_before_relaxing_made_from_the_r2scan_host": {"lattice_angstrom": [[11.263, -0.016, 0.034], [-0.017, 10.903, 0.056], [0.034, 0.056, 10.665]], "positions_angstrom": {"N1": [6.02, 0.72, 3.54], "N2": [8.65, 7.94, 7.77], "N3": [4.71, 7.51, 4.01], "N4": [7.74, 3.04, 8.18], "N5": [6.32, 3.41, 5.76], "N6": [2.37, 7.29, 5.45], "N7": [6.5, 10.7, 0.97], "N8": [9.62, 5.68, 1.91], "N9": [10.69, 3.6, 8.2], "N10": [6.73, 6.62, 5.93], "N11": [2.36, 8.03, 0.31], "N12": [1.79, 3.39, 8.07], "N13": [4.74, 6.95, 9.86], "N14": [2.64, 7.97, 8.29], "N15": [6.69, 5.69, 8.48], "N16": [4.61, 8.49, 6.54], "N17": [7.08, 6.24, 0.83], "N18": [3.99, 10.61, 2.2], "N19": [11.16, 1.14, 9.6], "N20": [6.16, 3.87, 10.51], "N21": [10.05, 3.63, 3.53], "N22": [0.13, 8.1, 6.72], "N23": [7.45, 0.67, 6.04], "N24": [9.88, 1.01, 4.5], "N25": [3.45, 3.3, 0.99], "N26": [0.91, 2.76, 0.24], "N27": [10.05, 10.53, 7.37], "N28": [9.3, 9.41, 5.38], "N29": [0.41, 9.38, 9.29], "N30": [7.08, 8.58, 10.02], "N31": [9.05, 10.04, 9.87], "N32": [0.37, 3.45, 5.36], "N33": [3.88, 5.75, 7.33], "N34": [4.93, 4.99, 4.56], "N35": [2.87, 6.47, 2.73], "N36": [0.07, 6.18, 4.13], "N37": [4.34, 9.75, 10.13], "N38": [4.14, 2.52, 3.79], "N39": [4.3, 4.11, 8.98], "N40": [4.5, 10.82, 5.25], "N41": [9.05, 2.83, 6.14], "N42": [6.81, 9.15, 4.66], "N43": [0.33, 7.7, 1.61], "O44": [0.87, 5.58, 6.73], "O45": [2.13, 9.99, 6.81], "O46": [8.67, 4.71, 10.08], "O47": [5.34, 8.25, 1.4], "O48": [2.15, 9.01, 3.32], "O49": [10.62, 1.09, 1.84], "O50": [9.45, 7.24, 10.31], "O51": [1.65, 5.37, 0.57], "O52": [4.24, 11.06, 7.78], "O53": [6.55, 0.19, 8.98], "O54": [9.15, 7.69, 3.39], "O55": [7.66, 3.94, 2.01], "O56": [3.64, 3.22, 6.32], "O57": [5.13, 4.85, 2.14], "O58": [8.9, 5.35, 7.1], "O59": [8.79, 10.11, 2.89], "O60": [8.21, 1.54, 2.19], "O61": [2.38, 0.68, 3.57], "O62": [4.5, 1.57, 9.88], "O63": [5.68, 2.27, 1.63], "O64": [7.86, 5.13, 4.17], "O65": [1.39, 3.97, 2.74], "Si66": [9.17, 3.78, 7.54], "Si67": [4.98, 9.83, 1.1], "Si68": [5.76, 7.96, 5.31], "Si69": [3.78, 10.08, 6.59], "Si70": [7.27, 4.25, 9.29], "Si71": [7.35, 10.28, 10.2], "Si72": [10.47, 6.95, 2.75], "Si73": [2.31, 10.43, 2.49], "Si74": [4.16, 0.69, 3.67], "Si75": [7.44, 2.35, 6.53], "Si76": [3.55, 8.22, 9.74], "Si77": [7.74, 6.49, 7.34], "Si78": [1.84, 6.79, 1.35], "Si79": [8.65, 8.37, 9.45], "Si80": [8.77, 5.95, 0.44], "Si81": [2.97, 7.76, 3.92], "Si82": [6.52, 4.7, 1.21], "Si83": [4.6, 3.12, 10.29], "Si84": [6.26, 10.78, 5.0], "Si85": [4.7, 3.4, 5.12], "Si86": [1.82, 3.86, 1.15], "Si87": [3.39, 7.29, 6.86], "Si88": [8.44, 8.99, 4.02], "Si89": [8.8, 4.58, 2.96], "Si90": [10.44, 10.63, 9.03], "Si91": [3.3, 4.08, 7.65], "Si92": [0.54, 2.77, 9.19], "Si93": [6.69, 1.04, 2.08], "Si94": [9.17, 0.13, 5.87], "Si95": [4.92, 0.19, 9.16], "Si96": [4.42, 5.98, 3.3], "Si97": [4.96, 5.7, 8.7], "Si98": [6.57, 5.06, 5.15], "Si99": [0.39, 1.11, 0.57], "Si100": [9.43, 0.71, 2.86], "Si101": [6.05, 7.44, 0.16], "Si102": [0.29, 4.42, 3.88], "Si103": [0.62, 4.0, 6.96], "Si104": [0.92, 8.96, 0.34], "Si105": [0.73, 6.83, 5.68], "Si106": [1.29, 8.92, 7.8], "Si107": [9.85, 8.82, 6.84], "Si108": [4.48, 3.11, 2.29], "Si109": [10.15, 2.64, 4.91], "H110": [1.25, 10.53, 1.09]}}, "gap_in_hse06_ev": 4.63, "gap_in_r2scan_ev": 3.67, "levels": [{"charges": "+2/+1", "above_valence_edge_in_hse06_ev": 1.28, "below_conduction_edge_in_hse06_ev": 3.35, "above_valence_edge_in_r2scan_ev": 0.57, "notes_on_hse06": ["Here the spin changes on the atoms beside the H, and hardly on the H itself."]}, {"charges": "+1/0", "above_valence_edge_in_hse06_ev": 0.95, "below_conduction_edge_in_hse06_ev": 3.68, "above_valence_edge_in_r2scan_ev": 0.3, "notes_on_hse06": ["Here the spin changes on the atoms beside the H, and hardly on the H itself."]}, {"charges": "0/−1", "above_valence_edge_in_hse06_ev": 2.91, "below_conduction_edge_in_hse06_ev": 1.71, "above_valence_edge_in_r2scan_ev": 2.26, "notes_on_hse06": ["Here the spin changes on the atoms beside the H, and hardly on the H itself."]}, {"charges": "+2/0", "above_valence_edge_in_hse06_ev": 1.11, "below_conduction_edge_in_hse06_ev": 3.51, "above_valence_edge_in_r2scan_ev": 0.44}], "vertical_levels": [{"from_charge": "+2", "to_charge": "+1", "above_valence_edge_in_hse06_ev": 2.76, "below_conduction_edge_in_hse06_ev": 1.87}, {"from_charge": "+1", "to_charge": "+2", "above_valence_edge_in_hse06_ev": -0.06, "below_conduction_edge_in_hse06_ev": 4.69, "notes_on_hse06": ["Here it lies within the valence band."]}, {"from_charge": "+1", "to_charge": "0", "above_valence_edge_in_hse06_ev": 3.37, "below_conduction_edge_in_hse06_ev": 1.25}, {"from_charge": "−1", "to_charge": "0", "above_valence_edge_in_hse06_ev": 1.59, "below_conduction_edge_in_hse06_ev": 3.04}], "u_by_charge_in_hse06_ev": {"+1": -0.33, "0": 1.96}, "states_in_hse06": [{"charge": "+2", "unpaired_electrons": 0, "lowest_of_the_charges_tried_at_fermi_levels": "below 1.11 eV", "formation_energy_in_hse06_ev": 1.48, "formation_energy_in_r2scan_ev": 2.93, "correction_included_in_hse06_ev": 0.91, "bonds_of_the_added_H": "Si at 1.49 Å", "unpaired_electrons_tried_in_either_method": [0], "starts": {"HSE06": 1, "r²SCAN": 9}, "largest_force_ev_per_angstrom": 0.036, "relaxed_positions_of_atoms_that_moved_over_0.15_angstrom": {"N26": [0.73, 3.03, 0.17], "O49": [10.7, 0.89, 1.81], "O61": [2.49, 0.6, 3.81], "Si73": [2.4, 10.39, 2.72], "Si92": [0.54, 2.88, 9.07], "Si99": [-0.09, 1.61, 0.47], "Si104": [0.69, 8.47, 0.09], "H110": [1.41, 10.52, 1.6]}}, {"charge": "+1", "unpaired_electrons": 1, "carriers": "on or beside the defect", "formation_energy_in_hse06_ev": 2.76, "formation_energy_in_r2scan_ev": 3.5, "correction_included_in_hse06_ev": 0.21, "bonds_of_the_added_H": "Si at 1.48 Å", "atoms_with_most_spin": [{"atom": "Si104", "spin": 0.51, "from_the_added_atom_angstrom": 2.4, "bonds": "N at 1.73, N at 1.85, N at 1.86 Å"}, {"atom": "N29", "spin": 0.11, "from_the_added_atom_angstrom": 3.6, "bonds": "Si at 1.77, Si at 1.79, Si at 1.86 Å"}, {"atom": "H110", "spin": 0.1}], "unpaired_electrons_tried_in_either_method": [1], "starts": {"HSE06": 1, "r²SCAN": 11}, "largest_force_ev_per_angstrom": 0.052, "relaxed_positions_of_atoms_that_moved_over_0.15_angstrom": {"N26": [0.74, 3.0, 0.17], "N40": [4.63, 10.87, 5.34], "O49": [10.71, 0.92, 1.83], "O61": [2.53, 0.62, 3.86], "Si73": [2.41, 10.42, 2.77], "Si74": [4.27, 0.71, 3.77], "Si99": [-0.05, 1.57, 0.46], "Si104": [0.66, 8.77, 0.26], "H110": [1.42, 10.59, 1.69]}}, {"charge": "0", "unpaired_electrons": 0, "carriers": "on or beside the defect", "lowest_of_the_charges_tried_at_fermi_levels": "above 1.11 eV and below 2.91 eV", "formation_energy_in_hse06_ev": 3.71, "formation_energy_in_r2scan_ev": 3.8, "bonds_of_the_added_H": "Si at 1.47 Å", "shortest_new_or_shortened_unbridged_contacts_between_the_films_cations": ["Si73–Si104 at 2.60 Å"], "other_minima": [{"uncorrected_energy_over_this_in_hse06_ev": 1.01, "unpaired_electrons": 2, "carriers": "some trapped elsewhere in the film"}], "unpaired_electrons_tried_in_either_method": [0, 2], "starts": {"HSE06": 2, "r²SCAN": 26}, "largest_force_ev_per_angstrom": 0.016, "relaxed_positions_of_atoms_that_moved_over_0.15_angstrom": {"N26": [0.66, 3.13, 0.18], "N29": [0.5, 9.5, 9.41], "O49": [10.69, 0.89, 1.78], "O51": [1.82, 5.47, 0.52], "Si73": [2.26, 10.26, 2.46], "Si92": [0.46, 2.92, 9.14], "Si99": [0.36, 1.46, 0.54], "Si104": [1.0, 9.0, 0.57], "H110": [1.68, 11.83, 0.85]}}, {"charge": "−1", "unpaired_electrons": 1, "carriers": "on or beside the defect", "lowest_of_the_charges_tried_at_fermi_levels": "above 2.91 eV", "formation_energy_in_hse06_ev": 6.62, "formation_energy_in_r2scan_ev": 6.06, "correction_included_in_hse06_ev": 0.29, "bonds_of_the_added_H": "Si at 1.47 Å", "shortest_new_or_shortened_unbridged_contacts_between_the_films_cations": ["Si73–Si104 at 2.46 Å"], "atoms_with_most_spin": [{"atom": "Si104", "spin": 0.47, "from_the_added_atom_angstrom": 2.7, "bonds": "N at 1.77, N at 1.80, Si at 2.46 Å"}, {"atom": "Si73", "spin": 0.16, "from_the_added_atom_angstrom": 2.4, "bonds": "O at 1.64, O at 1.64, N at 1.74, Si at 2.46 Å"}, {"atom": "N29", "spin": 0.1, "from_the_added_atom_angstrom": 3.5, "bonds": "Si at 1.67, Si at 1.68 Å"}], "unpaired_electrons_tried_in_either_method": [1], "starts": {"HSE06": 1, "r²SCAN": 18}, "largest_force_ev_per_angstrom": 0.024, "relaxed_positions_of_atoms_that_moved_over_0.15_angstrom": {"N6": [2.4, 7.14, 5.53], "N11": [2.34, 8.1, 0.47], "N26": [0.71, 3.04, 0.18], "N29": [0.36, 9.5, 8.99], "N43": [0.42, 7.61, 1.92], "O45": [2.18, 9.94, 6.64], "O48": [2.32, 8.99, 3.69], "O49": [10.73, 0.89, 1.79], "Si72": [10.47, 6.87, 2.88], "Si73": [2.32, 10.27, 2.66], "Si81": [3.06, 7.65, 4.06], "Si99": [0.38, 1.34, 0.48], "Si104": [0.96, 9.07, 1.01], "H110": [1.68, 11.64, 0.76]}}], "notes_on_the_results": {"warnings": ["In Si₃N₄, in both HSE06 and r²SCAN, a longer search lowered a few sites of defects in place of N by 2 eV or more, as the network rebonded about them, so these formation energies are the least settled."]}}